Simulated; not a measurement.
{"formula": "Ag2ZnSiSe4", "space_group": "I-4", "property": "point defect", "of": {"defect": "N on Se's site"}, "method": {"name": "DD-RSH-CAM supercell at one k-point, with the atoms held where r²SCAN left them after a search in PBEsol, and corrected for its size", "program": "VASP 6.6.1, with our DFT code for the band gap and the permittivities, and pydefect 0.10.1 for the correction", "known_error": "Four deep acceptors' levels were 0.4 to 1.2 eV deeper than measured."}, "notes": ["Charges from +1 to −1 were calculated, in a supercell of 48 atoms whose images lie 10.9 Å apart. There, at one mean-value k-point, away from Γ, VASP relaxed seven defect structures with PBEsol, and then, with r²SCAN, the best at each charge that the defect held. A relaxation stops, often at its first step in the second functional, once it is predicted to gain under 4 meV more in the first or 8 meV in the second, and that gain is counted. One that runs out of steps may have up to 50 meV left. The size correction (after Kumagai and Oba) uses a static permittivity of 9.5 to 10.0 by axis.", "VASP then ran DD-RSH-CAM on four of the defect's structures and on the perfect cell, with the atoms held. Those are the states that were stable in r²SCAN or might become so, and the hybrid hasn't tested any other charge. The valence-band top is the perfect cell's highest level, moved by r²SCAN's step from its k-point to the true top, and the gap of 2.5 eV is DD-RSH-CAM's by our DFT code. DD-RSH-CAM's share of exact exchange falls from 100% at short range to 14% at long range, which is the inverse of the crystal's electronic permittivity, and is half way between at 0.4 Å.", "Only the nearest neighbours are listed, so longer bonds may be left out.", "The remaining notes are on the crystal's structure and ground state.", "r²SCAN puts Cu's and Ag's filled d levels too high, so such a compound's gap is typically 0.6 to 1.1 eV too narrow, and can close."], "caution": "Some of these results are doubtful; see the notes after them.", "values": {"host_band_gap_eV": 2.47, "stable_charges": [1, 0, -1], "transition_levels": [{"charges": "+1/0", "above_valence_band_eV": 0.05, "below_conduction_band_eV": 2.42}, {"charges": "0/-1", "above_valence_band_eV": 0.48, "below_conduction_band_eV": 1.98}]}, "structure": {"cell": {"a": 5.981, "c": 10.79}, "sites": [["Ag", "2a", 0, 0, 0], ["Ag", "2c", 0, 0.5, 0.25], ["Zn", "2b", 0, 0, 0.5], ["Si", "2d", 0, 0.5, 0.75], ["Se", "8g", 0.2096, 0.2645, 0.6295]], "relaxed_in": "r²SCAN", "starting_structure": "a calculated one, made by putting other elements into a structure from the Materials Project or the Crystallography Open Database and relaxing it with the learned potential PET-OMat"}, "ground_state": {"method": "r²SCAN", "program": "our DFT code", "energy_above_hull_meV_per_atom": 6, "magnetic_order": "none"}, "notes_on_the_results": {"notes": ["As the Fermi level rises through the gap, the defect's charge goes from +1 to 0, then −1. (+1/0) lies 0.05 eV above the valence-band top and 2.42 eV below the conduction-band bottom. (0/−1) lies 0.48 eV above the valence-band top and 1.98 eV below the conduction-band bottom.", "Counting from the valence-band top, the study from r²SCAN's energies, in HSE06's gap of 2.0 eV, has (0/−1) shallow, about 0.092 eV from the valence-band top by a hydrogen-like model.", "At a charge of −1, it has 1 Si at 1.67 Å, 1 Zn at 1.94 Å and 2 Ag at 2.24 to 2.29 Å, where Se had 1 Si at 2.29 Å, 1 Zn at 2.45 Å and 2 Ag at 2.64 to 2.69 Å, and lies 0.4 Å off the site. At a charge of 0, with one unpaired electron and 70% of the atoms' spin on one N, it has 1 Si at 1.78 Å, 1 Zn at 2.08 Å and 2 Ag at 2.36 to 2.57 Å, where Se had 1 Si at 2.29 Å, 1 Zn at 2.45 Å and 2 Ag at 2.64 to 2.69 Å, and lies 0.4 Å off the site. At a charge of +1, it has 1 Si at 1.74 Å, 1 Zn at 2.02 Å, 1 Se at 2.07 Å and 1 Ag at 2.31 Å, where Se had 1 Si at 2.29 Å, 1 Zn at 2.45 Å and 2 Ag at 2.64 to 2.69 Å (of which 1 Ag is now 4.10 Å away), and lies 1.0 Å off the site, and one Ag atom has moved 0.8 Å towards the defect's site.", "At a charge of 0, DD-RSH-CAM leaves a force of 1.0 eV/Å, net of any in the perfect cell, on an atom, so that state might gain up to some tenths of an eV by relaxing.", "The level (+1/0) lies so near the valence-band top that the charge +1 may not be stable."]}, "run_times": {"this_property": ["Our DFT code, r²SCAN DFPT permittivity and Born charges with their ground state (8 atoms, 128 k-points, further k-points of its own for the field's response): 39 s on 16 vCPUs (AMD EPYC).", "Our DFT code, RPA@r²SCAN dielectric matrix at one q-point with its ground state (8 atoms, 4 k-points, 805 empty bands, 150 eV screening cutoff): 13 s on 16 vCPUs (AMD EPYC).", "Our DFT code, DD-RSH-CAM single point (8 atoms, 75 k-points): 44 s on 16 vCPUs (AMD EPYC).", "Our DFT code, DD-RSH-CAM's screened stand-in single point with band energies (8 atoms, 75 k-points, bands at 2 k-points): 2.0 min on 16 vCPUs (AMD EPYC).", "Our DFT code, r²SCAN single point (8 atoms, 4×4×4 k-mesh): 10 s on 4 vCPUs (AMD EPYC).", "Our DFT code, HSE06 single point with band energies (8 atoms, 75 k-points, bands at 2 k-points): 57 s on 16 vCPUs (AMD EPYC).", "Our DFT code, r²SCAN single point with band energies (8 atoms, 5×5×5 k-mesh, bands at 4 k-points): 11 s on 4 vCPUs (AMD EPYC).", "Our DFT code, r²SCAN DFPT Γ-point phonons, permittivity and Born charges with their ground state (8 atoms, 128 k-points, further k-points of its own for the field's response): 70 s on 16 vCPUs (AMD EPYC).", "pydefect, finite-size charge corrections, 11 runs: 2 to 3 s each on 4 vCPUs (AMD EPYC), summing to 23 s.", "Its runs, timed or not, include those on the perfect crystal, and the semilocal search for the defect's structures."]}}